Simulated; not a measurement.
{"formula": "ScZrMn4", "space_group": "F-43m", "property": "Bader charges", "method": {"name": "r²SCAN, with Bader's analysis of the density", "program": "our DFT code", "known_error": "In our tests on over 100 crystals, our DFT code's and VASP's mean charges of an element differed by 0.01 e in the median, and by about 0.3 e at most, in perchlorates, where our DFT code's match a calculation with all the electrons."}, "notes": ["A Bader charge is not an oxidation state: in a salt it's usually smaller, and in an alloy it also counts how the atoms share the space.", "Our own script averages the atoms' charges, and gives any maximum of the density on a bond between two like atoms of a non-metal or metalloid to those atoms.", "Electrons between the atoms, as in an electride, count as an atom's unless the density has a maximum there.", "The remaining notes are on the crystal's structure and ground state.", "r²SCAN can give a metal moments that are too large, or that the real one lacks, and can choose the wrong order.", "r²SCAN's large moments on Mn made several metals' volumes over 5% too large in our tests."], "caution": "The crystal's structure or ground state is in some doubt; see the notes after the results.", "structure": {"cell": {"a": 7.333}, "sites": [["Sc", "4a", 0, 0, 0], ["Zr", "4c", 0.25, 0.25, 0.25], ["Mn", "16e", 0.6251, 0.6251, 0.6251]], "relaxed_in": "r²SCAN", "starting_structure": "a calculated one from the Alexandria database"}, "values": {"mean_charges_e": {"Sc": 1.45, "Zr": 1.15, "Mn": -0.65}, "mean_basin_volumes_Å3": {"Sc": 11.6, "Zr": 16.7, "Mn": 17.6}}, "ground_state": {"method": "r²SCAN", "program": "our DFT code", "energy_above_hull_meV_per_atom": 30, "magnetic_order": "antiferromagnetic"}, "notes_on_the_results": {"notes": ["The remaining notes are on the crystal's structure and ground state.", "In its magnetic order, a distortion strains the crystal by up to 2.4%, which is averaged out in the structure that is given."]}, "run_times": {"this_property": ["Our DFT code, r²SCAN single point with Bader charges (6 atoms, 1,024 k-points, spin-polarised): 36 s on 16 vCPUs (AMD EPYC)."]}}